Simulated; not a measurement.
{"formula": "HfGe2", "space_group": "Cmcm", "property": "pair of antisites", "of": {"defect": "Ge and Hf on each other's sites", "charge": 0}, "method": {"name": "r²SCAN supercell, relaxed in a fixed cell", "program": "dft", "known_error": "It wasn't checked against measurement; in seven tests a larger cell changed it by up to 0.34 eV, and may change it by more where the two atoms aren't neighbours or leave their sites."}, "notes": ["Two nearby atoms of unlike elements, from among Ge and Hf, were exchanged in a supercell of 54 atoms that repeats every 9.4 Å, and all atoms were relaxed in the fixed cell.", "An element's sites are numbered in the order in which the structure lists them.", "The values leave out spin–orbit coupling."], "structure": {"cell": {"a": 3.788, "b": 15.046, "c": 3.747}, "sites": [["Hf", "4c", 0, 0.1065, 0.25], ["Ge", "4c", 0, 0.4409, 0.25], ["Ge", "4c", 0, 0.7499, 0.25]], "relaxed_in": "r²SCAN", "starting_structure": "a measured one from the Crystallography Open Database"}, "values": {"energy_to_exchange_two_nearby_atoms_eV": 3.18}, "ground_state": {"method": "r²SCAN", "program": "dft", "energy_above_hull_meV_per_atom": 0, "magnetic_order": "none"}, "notes_on_the_results": {"notes": ["The cheapest pair is Ge1–Hf (2.76 Å), whose exchange takes 3.18 eV.", "The mean distance to the atoms that were nearest to each site goes from 2.70 to 2.90 Å with Hf on Ge1's site (3 Hf and 3 Ge, which end at 2.73 to 3.24 Å) and from 2.81 to 2.73 Å with Ge on Hf's site (1 Hf and 7 Ge, which end at 2.46 to 3.01 Å). The distances that shorten by 0.4 Å or more, to under 3.6 Å, are 2 Ge–Hf from 3.44 to 2.78 Å and 2 Ge–Hf from 3.77 to 3.21 Å. Besides, 1 Ge and 1 Hf move by 0.7 to 0.8 Å.", "A learned potential (PET-OMat) gave DFT its first guesses, and found no other low minimum by pushing the atoms around this pair, leaving aside any in which it goes back. Also relaxed: Ge2–Hf (2.86 Å), 0.46 eV higher; Ge2–Hf (2.87 Å), 0.71 eV higher; Ge1–Hf (3.13 Å), 1.17 eV higher. That comparison is only on the relaxation's coarser k-points."]}, "run_times": {"this_property": ["The learned potential PET-OMat, relaxations of a supercell with an antisite pair (54 atoms, 4 defect positions): 28 s on 16 vCPUs (AMD EPYC).", "r²SCAN relaxation in a fixed cell, 5 runs (54 atoms, 16 k-points): from 74 s (4 steps) to 89 s (5 steps) on 16 vCPUs (AMD EPYC), summing to 6.8 min.", "r²SCAN single point, 2 runs (6 atoms): 7 s (144 k-points) and 21 s (1,296 k-points) on 4 vCPUs (AMD EPYC).", "r²SCAN single point (54 atoms, 144 k-points): 7.4 min on 16 vCPUs (AMD EPYC).", "Together these used 3.9 vCPU-hours.", "Its runs, timed or not, include those on the perfect crystal."]}}